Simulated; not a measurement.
{"property": "core-level binding energies and their shifts (XPS)", "surface": "bare Ge(100), with buckled dimers (p(2×2))", "species": "HfCl4 (hafnium tetrachloride), adsorbed whole. Its Hf is bonded to 1 Ge of the surface; 1 of its Cl is bonded to 1 Ge of the surface.", "structure_from": "r²SCAN+rVV10 in our DFT code relaxed it, after a search with a learned potential. It's the lowest structure found in which the adsorbate stays whole, and its reactions, which may lead lower, weren't searched for. In that functional it lies at -1.16 eV from the clean slab and the free adsorbate.", "series": ["Core levels after adsorption of compounds of Hf on bare Ge(100), with buckled dimers (p(2×2)), changing the ligands", "Core levels after adsorption of the compounds MCl4 on bare Ge(100), with buckled dimers (p(2×2)), changing the central atom M", "Core levels after adsorption of HfCl4 on the bare (100) faces of group IV, changing the crystal", "Core levels after adsorption of HfCl4 on Ge(100), changing how the surface is ended"], "slab": "The slab was cut from the bulk crystal, with 7 atomic layers and an H-capped back. The lowest 2 layers and their H are held. Here its cell has 56 Ge, 16 H, Hf and 4 Cl in all, on 1.28 nm², which makes 0.78 of the added species per nm². The p(2×2) buckling stands in for the real face's closely related c(4×2).", "definition": "A binding energy is the energy that takes one electron out of that atom's core shell, with the other electrons relaxed and the nuclei held, as in the main line of an X-ray photoelectron spectrum (XPS). It counts from the clean face's vacuum level, with the substrate's own lines held where they are on the clean face, as spectra are aligned in practice. A measured spectrum counts from the sample's Fermi level, and so lies several eV lower, so it's the distances between the lines here, the substrate's included, that compare with one. A shift is this line less the other, so that a positive one is a higher binding energy. Its initial-state part is the change in the depth of the shell's Kohn–Sham level without a hole, and its final-state part is the rest, which is negative where the hole is better screened. Satellites, multiplets and vibrations are left out.", "method": "Plane-wave PAW DFT in VASP 6.6.1, in r²SCAN, HSE06 and PBEsol, all on that one structure, with a cutoff of 450 eV, real-space projectors, Gaussian smearing of 0.05 eV, a shifted 2×2 mesh, and the Coulomb kernel cut off across the vacuum. The PAW files are Ge_d, H, Hf_sv_GW and Cl_GW. Each energy is the difference of two self-consistent total energies, with and without the hole (ΔSCF). The hole is spherical and has no spin, and the rest of the core is frozen. The runs have no spin. The electron leaves the slab. Our own classical correction turns the thin slab, with a hole in every cell, into a thick solid with one hole. It treats the hole as a charge in a layered dielectric (after Komsa and Pasquarello, Phys. Rev. Lett. 110, 095505, 2013), whose permittivity is the slab's own answer to a field in r²SCAN. With a hole the bands' fillings are held, with few or no empty bands, so VASP's warnings of too few bands and of their order are expected. The energy is minimised until a step gains under 3 meV, or for at most 16 steps (twice, if those still gain over 30), in PBEsol from the ground state's orbitals, and then in each other functional from the last one's. That aims at the state which grows out of the ground state, though where the hole pulls an empty level down, electrons can drift into it. Ge's 3d shell is in the valence, so a hole in its 3p shell stands in for one in 3d. HSE06 took one point of that mesh, plus r²SCAN's change from there to the whole mesh. Charges are Bader's, from critic2, and count the hole's own. They're only a rough guide to a shift, since a hole makes its atom's basin swell, and the border between two atoms of one element moves easily. So a species' gain of Bader electrons overstates what the hole draws from the slab, most of all where its atom is bonded to the surface. A bond here is a distance within about 0.4 Å of the sum of two covalent radii.", "scale": "The calculation gives only differences, so each functional is made to match one measured line of each element, which no shift depends on: Hf 4f7/2 at 14.2 eV from the Fermi level in hafnium (as given by the X-Ray Data Booklet), with HSE06 made to match r²SCAN on HfCl4 gas instead; Cl 2p3/2 at 207.39 eV in HCl gas (as given by Beach, 1985); Ge 3d5/2 at 36.85 eV in GeH4 gas (our estimate from the unresolved doublet's 36.9 eV in Perry and Jolly, 1973, on a later calibration). ", "known_errors": "Our lab check was on bare and ended faces of Si, Ge, diamond and SiC, small organic molecules on Si and Ge, and bare III–V faces. r²SCAN missed 31 measured shifts between two lines of one element in one sample by 0.12 eV on average, or 25% of their mean size (HSE06 by 0.12 eV and PBEsol by 0.14 eV), and by 0.6 at most, and had the right sign in 24 of the 25 of 0.2 eV or more. It missed 6 distances between lines of unlike elements by 0.17 eV on average, or 0.06% (HSE06 by 0.16 eV and PBEsol by 0.24 eV), and by 0.3 at most. In a change of those from one species or surface to another it missed by 0.23 eV, or 25% of the changes' mean size. That met our own marks. It had no case like this one, with such a species on this sort of substrate, so these values' errors may be larger. A transition metal's own line in a compound is less sure: r²SCAN missed 6 measured shifts of Ti, Cr, Fe and Co between gases by 0.45 eV on average, or 18% (HSE06 by 0.30 eV). The scale of Hf is set in a metallic crystal, and carries over to other materials less well. On such scales r²SCAN's binding energies of gases were off from measurements by -0.1 to +0.1 eV for Sn, -1.2 to -0.3 eV for Ti, -1.1 to -0.3 eV for Cr, +0.3 to +0.4 eV for Fe and +0.2 to +0.9 eV for Co (at most 0.3%), and no other element was tested. A distance between such a line and another element's has that error too, and shifts between like compounds should be surer. On the molecules by which we chose the PAW files, r²SCAN's shifts differed on average from those of all-electron PySCF, whose whole core relaxes, by 0.04 eV for Hf (2%; 3 molecules; 0.25 eV in the final-state part alone), 0.09 eV for Cl (3%; 7 molecules; 0.03 eV in the final-state part alone) and 0.04 eV for Ge (1%; 5 molecules; 0.10 eV in the final-state part alone). In tests on a few insulators and semiconductors, a line moved by 0.03 eV on average and 0.16 at most with the holes twice as far apart, at the same coverage (21 holes, in PBEsol); by 0.03 eV on average and 0.10 at most with a thicker slab (9 holes, in PBEsol); by 0.01 eV on average and 0.08 at most with a finer k-mesh (15 holes, in PBEsol); by 0.03 eV on average and 0.13 at most with a cutoff of 600 eV and exact projectors (9 holes, in r²SCAN). No shift of a surface species from a free molecule was checked against measurements, and such a one also has the error of the face's vacuum level. The lines are for this coverage, and include the field of the species in the other cells. In three PBEsol tests outside metals, a quarter of the coverage moved a line by 0.14 to 0.37 eV, or 14 to 27% of the species' change to the vacuum level. A line also depends on its structure: bonds 0.02 Å shorter moved one molecule's Hf 4f by 0.22 eV.", "substrate": {"about": "Its own lines are of a hole on one atom near the clean slab's middle, which is only 4 Å under its outermost atoms, moved by their initial-state shifts to the mean of that element's atoms there.", "binding_energy_eV": {"Ge 3d5/2": {"r²SCAN": 33.8, "HSE06": 33.82, "PBEsol": 33.82}}, "standard_deviation_of_those_atoms'_levels_in_r²SCAN_eV": {"Ge": 0.07}, "electronic_permittivity_in_the_slab's_middle_in_r²SCAN": 15.2, "change_of_the_vacuum_level_from_the_clean_face's_in_r²SCAN_eV": 0.45}, "lines": [{"line": "Hf 4f7/2", "atom": "Hf1", "which_is": "Hf in HfCl4, bonded to 4 Cl, and to Ge of the surface", "atoms_like_it_with_itself": 1, "bond_lengths_ang": {"Cl": [2.3, 2.39, 2.4, 2.48], "surface Ge": [2.72]}, "height_over_the_clean_face's_outermost_heavy_atom_ang": 1.9, "doubt": "Its energy was slow to settle, probably as electrons drifted into a level that the hole pulls down. So every functional's value may include some or all of that transfer, and a measured line may be split, or lie higher. ", "binding_energy_eV": {"r²SCAN": 21.46, "HSE06": 21.4, "PBEsol": 21.08}, "shifts": [{"from": "free HfCl4's Hf bonded to 4 Cl", "eV": {"r²SCAN": -2.81, "HSE06": -2.86, "PBEsol": -2.81}, "initial-state_part_in_r²SCAN_eV": -0.46, "final-state_part_in_r²SCAN_eV": -2.35}], "in_r²SCAN": {"bader_charge_without_and_with_the_hole_e": [2.2, 2.01], "species'_gain_of_bader_electrons_with_the_hole": 0.64, "correction_for_the_hole's_images_already_included_eV": 2.53}}, {"line": "Cl 2p3/2", "atom": "Cl2", "which_is": "Cl in HfCl4, bonded to Hf, and to Ge of the surface", "atoms_like_it_with_itself": 1, "bond_lengths_ang": {"Hf": [2.48], "surface Ge": [2.52]}, "height_over_the_clean_face's_outermost_heavy_atom_ang": 1.7, "binding_energy_eV": {"r²SCAN": 204.09, "HSE06": 204.06, "PBEsol": 204.02}, "shifts": [{"from": "free HfCl4's Cl bonded to Hf", "eV": {"r²SCAN": -2.04, "HSE06": -2.09, "PBEsol": -2.11}, "initial-state_part_in_r²SCAN_eV": 0.19, "final-state_part_in_r²SCAN_eV": -2.23}], "in_r²SCAN": {"bader_charge_without_and_with_the_hole_e": [-0.61, 0.02], "species'_gain_of_bader_electrons_with_the_hole": 0.33, "correction_for_the_hole's_images_already_included_eV": 2.53}}, {"line": "Cl 2p3/2", "atom": "Cl3", "which_is": "Cl in HfCl4, bonded to Hf", "atoms_like_it_with_itself": 3, "bond_lengths_ang": {"Hf": [2.39]}, "height_over_the_clean_face's_outermost_heavy_atom_ang": 1.1, "binding_energy_eV": {"r²SCAN": 203.31, "HSE06": 203.29, "PBEsol": 203.3}, "shifts": [{"from": "free HfCl4's Cl bonded to Hf", "eV": {"r²SCAN": -2.82, "HSE06": -2.86, "PBEsol": -2.84}, "initial-state_part_in_r²SCAN_eV": -0.81, "final-state_part_in_r²SCAN_eV": -2.01}], "in_r²SCAN": {"bader_charge_without_and_with_the_hole_e": [-0.66, 0.02], "species'_gain_of_bader_electrons_with_the_hole": 0.22, "range_of_the_like_atoms'_initial-state_shifts_from_this_one_eV": [-0.02, 0.16], "correction_for_the_hole's_images_already_included_eV": 2.53}}, {"line": "Ge 3d5/2", "atom": "Ge4", "which_is": "surface Ge bonded to 3 Ge, and to Cl of the species", "atoms_like_it_with_itself": 1, "bond_lengths_ang": {"Ge": [2.48, 2.48, 2.58], "species Cl": [2.52]}, "height_over_the_clean_face's_outermost_heavy_atom_ang": -0.6, "binding_energy_eV": {"r²SCAN": 34.25, "HSE06": 34.35, "PBEsol": 34.21}, "shifts": [{"from": "the substrate's own line", "eV": {"r²SCAN": 0.45, "HSE06": 0.53, "PBEsol": 0.39}, "initial-state_part_in_r²SCAN_eV": 0.41, "final-state_part_in_r²SCAN_eV": 0.04}], "in_r²SCAN": {"bader_charge_without_and_with_the_hole_e": [0.21, -0.02], "correction_for_the_hole's_images_already_included_eV": 2.26}}, {"line": "Ge 3d5/2", "atom": "Ge5", "which_is": "surface Ge bonded to 3 Ge, and to Hf of the species", "atoms_like_it_with_itself": 1, "bond_lengths_ang": {"Ge": [2.45, 2.49, 2.51], "species Hf": [2.72]}, "height_over_the_clean_face's_outermost_heavy_atom_ang": -0.3, "binding_energy_eV": {"r²SCAN": 33.49, "HSE06": 33.57, "PBEsol": 33.53}, "shifts": [{"from": "the substrate's own line", "eV": {"r²SCAN": -0.31, "HSE06": -0.25, "PBEsol": -0.29}, "initial-state_part_in_r²SCAN_eV": -0.3, "final-state_part_in_r²SCAN_eV": -0.01}], "in_r²SCAN": {"bader_charge_without_and_with_the_hole_e": [-0.18, -0.47], "correction_for_the_hole's_images_already_included_eV": 2.28}}], "agreement_of_the_functionals": {"shifts_whose_sign_they_agree_on": 5, "shifts_whose_sign_they_disagree_on": 0, "their_mean_span": "0.07 eV, or 4% of the shifts' mean size"}, "clean_face's_top_atoms'_binding_energies_in_r²SCAN_eV": ["Ge bonded to 3 Ge, 0.0 Å deep: 33.29", "Ge bonded to 4 Ge, 1.6 Å deep: 33.65", "Ge bonded to 3 Ge, 0.8 Å deep: 33.86"], "structure": {"about": "In Å, with z along the outward normal. The atoms with lines are numbered, and the rest of the species and the slab's nearest atoms follow.", "cell_ang": [[11.313, 0.0, 0.0], [0.0, 11.313, 0.0], [0.0, 0.0, 24.0]], "atoms": ["Hf1 0.00 0.00 0.00", "Cl2 1.61 1.87 -0.20", "Cl3 -1.83 1.31 -0.80", "Ge4 2.47 1.18 -2.46", "Ge5 -0.58 -1.55 -2.16", "Cl -0.90 -0.42 2.08", "Cl 1.78 -1.59 0.19", "Ge -2.40 -2.42 -3.54", "Ge 0.41 0.30 -3.54", "Ge 3.36 3.26 -3.45", "Ge 1.19 -3.21 -2.71", "Ge 4.25 -0.58 -1.80", "Ge 1.85 -0.96 -5.08", "Ge 4.65 1.89 -5.04", "Ge 8.89 3.43 -3.48", "Ge 6.76 2.54 -2.69"]}, "run_times": ["the ground state of a slab in VASP, in PBEsol and then r²SCAN, with its answer to a field (77 atoms): 865 s on 16 vCPUs (AMD EPYC).", "the ground state of a slab in VASP, in PBEsol and then r²SCAN and then HSE06 (77 atoms): 2,680 s on 16 vCPUs (AMD EPYC).", "a core hole of a slab in VASP, in PBEsol and then r²SCAN, 5 runs (77 atoms): 589 to 889 s each on 16 vCPUs (AMD EPYC, Intel Xeon).", "a core hole of a slab in VASP, in PBEsol and then r²SCAN and then HSE06, 5 runs (77 atoms): 1,296 to 2,633 s each on 16 vCPUs (AMD EPYC)."]}